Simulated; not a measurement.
{"material": "Pm-3n Nb₃Au(100) on P6/mmm YB₂(10-11)", "family": "joints between two conductors", "design": {"substrate": "YB2", "film": "Nb3Au", "fit": 1}, "method": "One abrupt interface between two stoichiometric slabs in vacuum, at 0 K, with the film strained to the substrate. Indices are on the axes of each space group's standard setting. Each crystal was relaxed beforehand in r²SCAN+rVV10 in VASP. The learned potential PET-MAD ranked its faces and endings, and with D3 chose the arrangement, and but for magnetic metals and some other magnets set the film's thinning and inner displacements and each slab's far face, which DFT holds as they are. r²SCAN+rVV10 in our DFT code (PAW, 480 eV, dipole correction) relaxed up to 6 Å on each side of the interface, and the same atoms of each slab alone, for up to three pairs of endings. The values are those of the pair with the highest work of separation less the cost of its two cuts, which is the potential's less what the bare slabs gain in DFT.", "check_against_measurements": {"summary": "The works were compared with published values for 30 pairs. The 6 pairs of solid elements, whose values rest on estimated surface energies, were 0.27 J/m² off (root mean square), but the 24 of a metal on a carbide, nitride or boride, mostly measured as liquid drops and then raised by 28% (the median by which the solid metals' calculated surface energies exceed their liquids' measured surface tensions), were 1.3 J/m² too high on average, and their differences hardly beat predicting none (1.15 against 1.26 J/m²). The work functions of 41 faces, nearly all of elements, were 0.31 eV off, and 0.11 eV too low on average. Works between other compounds, and the distance, are unchecked. About a fifth of the library was added after this comparison: most of its magnets, ordered alloys and semimetals, every crystal of over 24 atoms, and those with Pr, Nd or a noble gas.", "properties": {"work of separation": {"bar": "missed, with an error in a change of 1.18 J/m², against a bar of 0.45 and 1.44 for predicting no change", "least_change_taken_as_resolved": "1.45 J/m²"}, "contact potential": {"bar": "missed, with an error in a change of 0.41 eV, against a bar of 0.30 and 0.82 for predicting no change", "least_change_taken_as_resolved": "0.45 eV"}}}, "warnings": ["Nothing tests how far the two crystals would react in time, or whether this interface could be grown. Other faces, endings or oxygen contents can give very different values."], "caution": "Some of these results are doubtful; see the notes after them.", "substrate": {"formula": "YB2", "space_group": "P6/mmm", "lattice_lengths_A": [3.296, 3.296, 3.86], "face": "(10-11)", "cells_in_the_ending": 1, "outer_planes_before_relaxing": "B, Y at 0.4 Å, B at 0.8 Å, B at 2.3 Å", "on_the_relaxed_bare_face": "each element's outermost atom lies at a depth of 0.0 Å for Y and 0.0 Å for B", "bare_work_function_eV": 3.32}, "film": {"formula": "Nb3Au", "space_group": "Pm-3n", "lattice_lengths_A": [5.203, 5.203, 5.203], "face": "(100)", "cells_in_the_ending": 1, "outer_planes_before_relaxing": "Nb₂Au, Nb at 1.3 Å, Nb₂Au at 2.6 Å", "on_the_relaxed_bare_face": "each element's outermost atom lies at a depth of 0.0 Å for Au and 0.2 Å for Nb", "note": "The lattice lengths are the unstrained crystal's, and the bare levels the strained film's.", "bare_work_function_eV": 4.57}, "fit": "3 cells of Nb₃Au(100) on 5 of YB₂(10-11), with [010] along [2-1-1-3], in 79.1 Å² and 150 atoms; the film is strained by +0.1% and −2.8% in the plane and +1.1% along its normal", "values": {"work_of_separation_J_per_m2": 3.37, "shortest_distance_across_A": 2.26, "contact_potential_eV": 1.25}, "standard_errors": {}, "definitions": {"work_of_separation_J_per_m2": "The energy to part the interface into two relaxed slabs, with the film still strained.", "shortest_distance_across_A": "The shortest distance between an atom of the substrate and one of the film.", "contact_potential_eV": "The film's work function less the substrate's, on the bare faces that join."}, "search": ["the learned potential PET-MAD, with D3's dispersion, relaxed 32 placings of 2 pairs of endings, and has a work of separation of 3.58 J/m² for this one", "YB₂ ends, before relaxing and in one cell of its face, in B, Y at 0.4 Å, B at 0.8 Å, B at 2.3 Å", "Nb₃Au ends, before relaxing and in one cell of its face, in Nb₂Au, Nb at 1.3 Å, Nb₂Au at 2.6 Å"], "other_endings": ["in the same DFT with Nb₃Au ending in Nb, Nb₂Au at 1.3 Å, Nb at 2.6 Å, which ranks 0.29 J/m² behind: contact potential +0.48 eV and work of separation 3.13 J/m², with a bare work function of 3.81 eV for Nb₃Au and Nb–B nearest across (its joined cell's furthest atom, of Nb, moved 1.80 Å; less sure, for a rearranged joined cell and the start of a reaction or of mixing)"], "bonding": "shortest distance across 2.26 Å (Nb–B, the film's atom first); contacts within 1.17 times their covalent radii and 0.7 Å of both atoms' shortest: Nb–B 16.4 per nm² at 2.26–2.73 Å, Au–B 2.5 per nm² at 2.31–2.53 Å, Au–Y 5.1 per nm² at 2.78–3.02 Å, Nb–Y 2.5 per nm² at 2.93–3.55 Å", "structure": {"cell_A": [[1.648, 4.801, 0.0], [-14.831, 4.801, 0.0], [0.0, 0.0, 40.32]], "symbols": "B Y B B Y B B Y B B Y B B Y B B Y B B Y B B Y B B Y B B Y B B Y B B Y B B Y B B Y B B Y B B Y B B Y B B Y B B Y B B Y B B Y B B Y B B Y B B Y B B Y B B Y B B Y B B Y B B Y B B Y B Nb Nb Nb Au Nb Nb Nb Au Nb Nb Nb Au Nb Nb Nb Au Nb Nb Nb Au Nb Nb Nb Au Nb Nb Nb Au Nb Nb Nb Au Nb Nb Nb Au Nb Nb Nb Au Nb Nb Nb Au Nb Nb Nb Au Nb Nb Nb Au Nb Nb Nb Au Nb Nb Nb Au", "substrate_atoms": 90, "positions_from_the_learned_potential_A": [[-11.53, 7.97, 7.4], [-9.89, 5.84, 7.36], [-9.89, 8.52, 7.87], [-11.54, 4.96, 9.41], [-11.54, 7.6, 9.85], [-9.89, 5.49, 10.13], [-9.89, 6.62, 11.72], [-11.54, 4.51, 12.09], [-11.54, 7.19, 12.47], [-11.54, 8.32, 14.0], [-9.89, 6.21, 14.38], [-11.53, 4.09, 14.76], [-11.53, 5.27, 16.3], [-11.5, 7.96, 16.72], [-9.83, 5.83, 17.05], [-9.64, 7.07, 18.55], [-11.45, 5.27, 19.15], [-11.0, 7.77, 19.27], [-8.24, 7.97, 7.4], [-6.59, 5.84, 7.36], [-8.24, 3.72, 7.87], [-8.24, 4.96, 9.41], [-8.24, 7.6, 9.85], [-6.59, 5.49, 10.13], [-6.59, 6.62, 11.72], [-8.24, 4.51, 12.09], [-8.24, 7.19, 12.47], [-9.89, 3.52, 14.0], [-6.59, 6.21, 14.38], [-8.24, 4.1, 14.75], [-8.23, 5.24, 16.28], [-8.21, 7.97, 16.63], [-6.59, 5.75, 17.0], [-6.57, 6.9, 18.48], [-8.19, 4.84, 18.96], [-8.06, 7.42, 19.13], [-6.59, 3.17, 7.4], [-3.3, 5.84, 7.36], [-4.94, 3.72, 7.87], [-4.94, 4.96, 9.41], [-6.59, 2.79, 9.85], [-3.3, 5.49, 10.13], [-4.94, 1.82, 11.72], [-4.94, 4.51, 12.09], [-6.59, 2.39, 12.47], [-6.59, 3.52, 14.0], [-3.3, 6.21, 14.38], [-4.95, 4.08, 14.75], [-4.96, 5.18, 16.28], [-6.6, 3.07, 16.63], [-3.35, 5.69, 17.07], [-5.09, 1.99, 18.57], [-5.05, 4.72, 19.0], [-6.68, 2.5, 19.18], [0.0, 3.17, 7.4], [-13.18, 5.84, 7.36], [-13.18, 8.52, 7.87], [0.0, 0.15, 9.41], [-0.0, 2.79, 9.85], [-13.18, 5.49, 10.13], [-13.18, 6.62, 11.72], [-13.18, 9.31, 12.09], [0.0, 2.39, 12.47], [-0.0, 3.52, 14.0], [-13.18, 6.21, 14.38], [-13.19, 8.89, 14.78], [0.04, 0.45, 16.28], [0.05, 3.16, 16.77], [-13.13, 5.73, 16.87], [-12.63, 7.69, 19.06], [0.11, 0.77, 18.94], [0.87, 3.34, 19.84], [-3.29, 3.17, 7.4], [-1.65, 1.04, 7.36], [-1.65, 3.72, 7.87], [-1.65, 4.96, 9.41], [-3.3, 2.79, 9.85], [-1.65, 0.69, 10.13], [-1.65, 1.82, 11.72], [-1.65, 4.51, 12.09], [-3.3, 2.39, 12.47], [-3.3, 3.52, 14.0], [-1.65, 1.41, 14.38], [-1.65, 4.06, 14.78], [-1.68, 5.16, 16.31], [-3.38, 3.08, 16.67], [-1.76, 0.96, 17.09], [-2.07, 1.96, 18.5], [-1.64, 4.51, 19.1], [-3.53, 2.37, 19.3], [-6.24, 4.29, 32.96], [-6.61, 7.07, 31.72], [-4.2, 6.31, 31.72], [-8.71, 5.09, 31.91], [-6.24, 4.29, 30.53], [-8.28, 6.29, 29.22], [-9.12, 3.9, 29.21], [-5.41, 6.69, 29.16], [-6.24, 4.29, 27.88], [-6.64, 7.08, 26.57], [-4.17, 6.3, 26.57], [-8.71, 5.09, 26.57], [-6.21, 4.36, 25.12], [-8.21, 6.2, 23.95], [-9.14, 3.82, 24.08], [-5.37, 6.79, 23.74], [-6.24, 4.45, 22.34], [-6.58, 7.0, 20.99], [-5.57, 1.92, 21.12], [-8.96, 4.91, 21.62], [-1.3, 2.69, 32.96], [-1.67, 5.47, 31.72], [0.74, 4.71, 31.72], [-3.77, 3.49, 31.91], [-1.29, 2.69, 30.53], [-3.34, 4.68, 29.22], [-4.18, 2.3, 29.21], [-0.46, 5.09, 29.16], [-1.29, 2.69, 27.88], [-1.69, 5.48, 26.57], [0.77, 4.7, 26.57], [-3.76, 3.49, 26.57], [-1.28, 2.76, 25.27], [-3.34, 4.85, 23.99], [-4.16, 2.47, 23.9], [-0.47, 5.2, 24.11], [-1.25, 2.81, 22.66], [-3.13, 1.18, 21.57], [0.62, 4.59, 21.68], [-3.53, 3.94, 21.35], [-11.19, 5.89, 32.96], [-11.56, 8.67, 31.72], [-9.15, 7.91, 31.72], [-13.65, 6.69, 31.91], [-11.18, 5.89, 30.53], [-13.22, 7.89, 29.22], [-14.07, 5.5, 29.21], [-10.35, 8.29, 29.16], [-11.18, 5.89, 27.88], [-11.58, 8.68, 26.57], [-9.12, 7.9, 26.57], [-13.65, 6.69, 26.57], [-11.21, 5.78, 25.2], [-13.27, 7.84, 24.01], [-14.0, 5.4, 24.07], [-10.35, 8.09, 23.86], [-11.37, 5.7, 22.58], [-11.81, 8.37, 21.3], [-9.34, 7.57, 21.02], [-13.8, 6.45, 21.49]], "relaxed_positions_A": [[-11.53, 7.97, 7.4], [-9.89, 5.84, 7.36], [-9.89, 8.52, 7.87], [-11.54, 4.96, 9.41], [-11.54, 7.6, 9.85], [-9.89, 5.49, 10.13], [-9.89, 6.62, 11.72], [-11.54, 4.51, 12.09], [-11.54, 7.19, 12.47], [-11.54, 8.32, 14.0], [-9.89, 6.21, 14.38], [-11.52, 4.08, 14.76], [-11.54, 5.22, 16.27], [-11.52, 7.9, 16.75], [-9.81, 5.8, 17.07], [-9.65, 7.04, 18.56], [-11.43, 5.23, 19.11], [-11.0, 7.73, 19.32], [-8.24, 7.97, 7.4], [-6.59, 5.84, 7.36], [-8.24, 3.72, 7.87], [-8.24, 4.96, 9.41], [-8.24, 7.6, 9.85], [-6.59, 5.49, 10.13], [-6.59, 6.62, 11.72], [-8.24, 4.51, 12.09], [-8.24, 7.19, 12.47], [-9.89, 3.52, 14.0], [-6.59, 6.21, 14.38], [-8.23, 4.09, 14.75], [-8.22, 5.23, 16.27], [-8.21, 7.96, 16.63], [-6.58, 5.73, 17.01], [-6.57, 6.88, 18.5], [-8.17, 4.82, 18.97], [-8.07, 7.43, 19.15], [-6.59, 3.17, 7.4], [-3.3, 5.84, 7.36], [-4.94, 3.72, 7.87], [-4.94, 4.96, 9.41], [-6.59, 2.79, 9.85], [-3.3, 5.49, 10.13], [-4.94, 1.82, 11.72], [-4.94, 4.51, 12.09], [-6.59, 2.39, 12.47], [-6.59, 3.52, 14.0], [-3.3, 6.21, 14.38], [-4.95, 4.08, 14.75], [-4.96, 5.18, 16.28], [-6.6, 3.08, 16.64], [-3.35, 5.7, 17.08], [-5.06, 1.99, 18.59], [-5.04, 4.7, 19.01], [-6.66, 2.49, 19.19], [0.0, 3.17, 7.4], [-13.18, 5.84, 7.36], [-13.18, 8.52, 7.87], [0.0, 0.15, 9.41], [-0.0, 2.79, 9.85], [-13.18, 5.49, 10.13], [-13.18, 6.62, 11.72], [-13.18, 9.31, 12.09], [0.0, 2.39, 12.47], [0.0, 3.52, 14.0], [-13.18, 6.21, 14.38], [-13.18, 8.87, 14.78], [0.04, 0.39, 16.26], [0.04, 3.14, 16.75], [-13.13, 5.66, 16.86], [-12.63, 7.65, 19.21], [0.12, 0.77, 18.88], [0.78, 3.36, 19.82], [-3.29, 3.17, 7.4], [-1.65, 1.04, 7.36], [-1.65, 3.72, 7.87], [-1.65, 4.96, 9.41], [-3.3, 2.79, 9.85], [-1.65, 0.69, 10.13], [-1.65, 1.82, 11.72], [-1.65, 4.51, 12.09], [-3.3, 2.39, 12.47], [-3.3, 3.52, 14.0], [-1.65, 1.41, 14.38], [-1.65, 4.06, 14.77], [-1.67, 5.15, 16.3], [-3.36, 3.09, 16.66], [-1.77, 0.94, 17.06], [-2.05, 1.97, 18.45], [-1.61, 4.53, 19.1], [-3.48, 2.43, 19.27], [-6.28, 4.33, 32.98], [-6.66, 7.11, 31.75], [-4.25, 6.35, 31.75], [-8.75, 5.13, 31.94], [-6.28, 4.33, 30.56], [-8.32, 6.33, 29.24], [-9.17, 3.94, 29.24], [-5.45, 6.73, 29.18], [-6.28, 4.33, 27.91], [-6.68, 7.12, 26.6], [-4.22, 6.34, 26.6], [-8.75, 5.13, 26.59], [-6.28, 4.38, 25.2], [-8.28, 6.23, 23.94], [-9.19, 3.85, 24.12], [-5.44, 6.8, 23.82], [-6.22, 4.43, 22.4], [-6.59, 7.02, 20.99], [-5.67, 1.91, 21.21], [-9.0, 4.92, 21.62], [-1.34, 2.73, 32.98], [-1.71, 5.51, 31.75], [0.7, 4.75, 31.75], [-3.81, 3.53, 31.94], [-1.34, 2.73, 30.56], [-3.38, 4.73, 29.24], [-4.22, 2.34, 29.24], [-0.5, 5.13, 29.18], [-1.34, 2.73, 27.91], [-1.74, 5.52, 26.6], [0.73, 4.74, 26.6], [-3.81, 3.53, 26.59], [-1.32, 2.78, 25.35], [-3.39, 4.84, 24.02], [-4.23, 2.47, 23.92], [-0.51, 5.23, 24.14], [-1.26, 2.84, 22.69], [-3.25, 1.16, 21.65], [0.59, 4.66, 21.66], [-3.53, 3.89, 21.33], [-11.23, 5.93, 32.98], [-11.6, 8.71, 31.75], [-9.19, 7.95, 31.75], [-13.7, 6.73, 31.94], [-11.22, 5.93, 30.56], [-13.27, 7.93, 29.24], [-14.11, 5.54, 29.24], [-10.39, 8.33, 29.18], [-11.22, 5.93, 27.91], [-11.62, 8.72, 26.6], [-9.16, 7.94, 26.6], [-13.69, 6.73, 26.59], [-11.25, 5.83, 25.26], [-13.33, 7.89, 24.0], [-14.06, 5.45, 24.07], [-10.41, 8.15, 23.9], [-11.38, 5.76, 22.62], [-11.8, 8.44, 21.34], [-9.33, 7.61, 21.06], [-13.8, 6.51, 21.43]], "largest_force_eV_per_A": 0.071}, "notes_on_the_results": {"warnings": ["The crystals have begun to react or mix, and the values include that. These atoms have lost at least half of their shortest bonds to their own crystal, and are bonded to the other: 1 B of YB₂ (from B to Nb)."]}, "run_times": ["structure search with the learned potential PET-MAD and D3 (150 atoms): 436 s on 16 vCPUs (AMD EPYC).", "r²SCAN+rVV10 relaxation of a slab in our DFT code, 5 runs (60 to 150 atoms): 77 to 918 s each on 16 vCPUs (AMD EPYC).", "r²SCAN+rVV10 single point of a slab in our DFT code, 5 runs (60 to 150 atoms): 37 to 241 s each on 16 vCPUs (AMD EPYC, Intel Xeon)."]}